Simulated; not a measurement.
{"formula": "Ba2BiRuO6", "space_group": "Fm-3m", "property": "magnetocrystalline anisotropy and orbital moments", "method": {"name": "r²SCAN with spin–orbit coupling, in the projected form, by second variation", "program": "dft", "known_error": "On insulators with first-row d³ or high-spin d⁵ ions in our tests, it missed the measured anisotropy by up to 0.35 meV per magnetic atom. On eight of those in the DFT code, second variation missed by up to 0.13 meV, which was half of that crystal's measured value, and gave the wrong sign for one with a tiny anisotropy. r²SCAN has no unique form for spins that can tilt. On 60 random magnets with small cells, in the DFT code but with older PAW data and coarser k-meshes, the spin–orbit part in its multicollinear form, which we trust less, differed from the projected form's by a median of 21%, and had the other sign for 6. In the projected form, second variation came within 10% of self-consistent runs for 56 of the 58 of those that had both."}, "notes": ["These values belong to the calculated collinear order, which may well not be the real one, and another order would have others.", "With so heavy an element, second variation can be a third off a self-consistent result.", "With 4d and 5d ions we have set three insulators against measurements, whose sizes are uncertain by a factor of two or three. For SrRu₂O₆ and NaOsO₃ r²SCAN gave the measured easy axis, but a smaller size, by up to about five times, or fifteen with canting left out. For (NH₄)₂ReF₆, with rubidium standing in for its ammonium, it gave about twice the size that a powder's susceptibility suggests, and the other sign.", "The anisotropy is for 0 K, and includes the dipolar energy. We haven't tested the orbital moments against measurements.", "The remaining notes are on the crystal's structure and ground state.", "With spin–orbit coupling a gap in r²SCAN is usually too narrow, so it needn't be nearer the real one than the gap without.", "The magnetic orders were compared without spin–orbit coupling, which is strong on Ru, and can change which is lowest.", "r²SCAN can choose the wrong magnetic order, or give one to a crystal that really has none."], "caution": "Some of these results are doubtful; see the notes after them.", "values": {"anisotropy_constant_MJ_per_m3": 0.23, "anisotropy_energy_meV_per_magnetic_atom": 0.22, "easy_axis": "c", "direction_is_clear_of_the_known_error": false, "orbital_moments_μB": {"spins along c": {"Ru": -0.013, "O": 0.004}, "spins along a": {"Ru": -0.012, "O": 0.004}}}, "structure": {"cell": {"a": 8.487}, "sites": [["Ba", "8c", 0.25, 0.25, 0.25], ["Bi", "4a", 0, 0, 0], ["Ru", "4b", 0.5, 0.5, 0.5], ["O", "24e", 0.2691, 0, 0]], "relaxed_in": "r²SCAN", "starting_structure": "a calculated one from the Alexandria database"}, "ground_state": {"method": "r²SCAN", "program": "dft", "energy_above_hull_meV_per_atom": 0, "magnetic_order": "antiferromagnetic"}, "notes_on_the_results": {"notes": ["In the calculated order, spins are opposed in 2/3 of the Ru–Ru pairs at 6.00 Å and in none at 8.49 Å. The real crystal's pattern can be another.", "Spin–orbit coupling is added to the collinear state by second variation. In r²SCAN the spin moments within atomic spheres are Ru ±1.63, O ±0.10 μB. Without spin–orbit coupling, and on a rough k-mesh, the gap is about 0.8 eV.", "The easy axis comes out as c. Spins at right angles to it, along a, cost 0.217 meV per magnetic atom more, so K = 0.228 MJ/m³. In our tests on insulators semilocal functionals have missed by as much as this K, so which direction is easiest is in some doubt. The order has less symmetry than the crystal, and this is for the domain whose spins are reversed by the shortest step along [011] and kept by that along [110].", "In meV per magnetic atom, the energy along a less that along c is made of +0.228 from spin–orbit coupling in second variation and −0.010 from the dipolar fields between the atoms (without a sample's shape). Half the change in each element's spin–orbit energy is Ba +0.007, Bi +0.093, Ru +0.118, O +0.005. That splits what two elements cause together equally between them, and would add up to the first part if second order were exact.", "Orbital moments are means over a site's atoms, projected on orthogonalised (Löwdin) atomic orbitals, in second variation, and positive where parallel to the atom's spin.", "The dipolar part is summed over the spin density of the run without spin–orbit coupling. It leaves out each atom's field on itself, taking an atom to be all the points that lie nearest to it.", "In its projected form, r²SCAN sees the spin density only along the direction that is being tested, so a tilt of the spins away from that direction has no exchange field.", "The finest k-mesh has 512 points, with a smearing of 0.05 eV. The directions are compared by their free energies at that smearing. The PAW data and the cutoff, of 594 eV, are the defaults of the DFT code.", "The remaining notes are on the crystal's structure and ground state.", "Without a U, the gap in r²SCAN of a compound with moments on an open d shell can be several times too narrow."]}, "run_times": {"this_property": ["r²SCAN single point (20 atoms, 64 k-points, spin-polarised): 24 s on 4 vCPUs (Intel Xeon).", "NumPy and SciPy, dipolar sum over the spin density: 12 s on 4 vCPUs (Intel Xeon).", "r²SCAN single point with force-theorem magnetic anisotropy, continued from the converged state, 2 runs (20 atoms, 64 k-points, spin-polarised): 1.9 min and 4.0 min (512-point k-mesh for the non-self-consistent bands) on 4 vCPUs (Intel Xeon).", "Together these used 26 vCPU-minutes."]}}